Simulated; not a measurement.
{"formula": "Ca4PdN", "space_group": "C2/c", "property": "plasma frequency and Fermi velocity", "method": {"name": "r²SCAN", "program": "The DFT code and BoltzTraP2 26.3.1", "known_error": "In our tests on 28 metals, its plasma frequencies missed the measured ones by 13% in the median and were mostly too high, most of all in the magnets Fe and FeSn, at 1.7 and 2.6 times the measured."}, "notes": ["BoltzTraP2 interpolated the bands from 564 irreducible k-points. The sums over the Fermi surface are at 300 K, without spin–orbit coupling. The plasma frequency is Drude's, unscreened. All electrons are taken to have one mean free path λ, which isn't calculated. Correlations that make electrons heavier are left out."], "structure": {"cell": {"a": 8.416, "b": 14.205, "c": 6.307, "beta": 126.43}, "sites": [["Ca", "8f", 0.1399, 0.1946, 0.1503], ["Ca", "8f", 0.2348, 0.0362, 0.7097], ["Pd", "4e", 0, 0.6347, 0.25], ["N", "4e", 0, 0.0698, 0.25]], "relaxed_in": "r²SCAN", "starting_structure": "a calculated one from the Alexandria database"}, "values": {"plasma_frequency_eV": 2.41, "rms_fermi_velocity_1e5_m_per_s": 3.74, "resistivity_times_mean_free_path_1e-16_ohm_m2": 33.9, "lowest_plasma_frequency_eV": 1.58, "highest_plasma_frequency_eV": 3.19, "resistivity_times_mean_free_path_along_best_axis_1e-16_ohm_m2": 21.5, "resistivity_times_mean_free_path_along_worst_axis_1e-16_ohm_m2": 66.0}, "ground_state": {"method": "r²SCAN", "program": "dft", "energy_above_hull_meV_per_atom": 96, "magnetic_order": "none"}, "notes_on_the_results": {"notes": ["The plasma frequency is 3.19 eV along c, 2.16 normal to the bc plane and 1.58 along b, with a root mean square of 2.41. On their own k-mesh, these sums have 0.40 states per eV and atom at the Fermi level.", "The resistivity times λ is 21.5 × 10⁻¹⁶ Ω m² at 3° from c, 37.2 at 3° from the normal to the bc plane and 66.0 along b, with a harmonic mean of 33.9."]}, "run_times": {"this_property": ["r²SCAN single point with band energies, 5 runs (12 atoms, 175 k-points): from 10 s (bands at 215 k-points) to 34 s (bands at 320 k-points) on 16 vCPUs, summing to 1.9 min.", "BoltzTraP2, band interpolation and Boltzmann transport, 3 runs (12 atoms, 5 bands): from 4 s (215 irreducible k-points) to 5 s (89 irreducible k-points) on 4 vCPUs (Intel Xeon), summing to 13 s.", "Together these used 32 vCPU-minutes."]}}